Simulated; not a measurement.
{"subject": "Diffusion of one W adatom on one layer of pseudomorphic Cu on Mo(110)", "series": ["Adatoms on one layer of pseudomorphic Cu on Mo(110), in which the adatom changes", "W adatoms on Mo(110), with a pseudomorphic cap beneath them, in which the cap changes"], "substrate": "The cell has Cu₁₆Mo₄₈ and one adatom, in 10.89 × 10.89 Å at 109°, and is 22.2 Å high. It was cut from the bcc crystal (a = 3.143 Å in r²SCAN+rVV10), with close-packed rows along x, and its lowest 32 atoms are held. The added element's arrangement is a chosen model, begun on the sites that continue the metal's own stacking, and wasn't compared with others, such as mixed, clustered or misfitted ones. The clean slab was relaxed in each semilocal method, also from one random shake, which found nothing lower by over 0.02 eV. No other reconstruction was tried, whatever the real face does.", "method": {"r²SCAN+rVV10": "Plane-wave PAW in the DFT code, with a cutoff of 450 eV (the middle of a smooth one), 3 × 3 k-points centred on Γ, Gaussian smearing of 0.15 eV extrapolated to zero, and a dipole correction. Spin is collinear, with a free moment. Each site and saddle is converged to 0.03 eV/Å on DFT's own forces, and each saddle's DFT curvature along its path is negative or nearly zero, unless a doubt says otherwise. Forces had an SCF tolerance of 1e-6 eV an atom, which is looser than the default. Each energy had the default, and the program's search for lower electronic states.", "PBEsol": "Converged in the same way at its own lattice constant (-0.4%), with a cutoff of 420 eV. Its points began at r²SCAN+rVV10's, and it had no search of its own for other sites or paths.", "RPBE": "Converged in the same way at its own lattice constant (+1.0%), with a cutoff of 420 eV. Its points began at r²SCAN+rVV10's, and it had no search of its own for other sites or paths.", "search": "The learned potential PET-MAD-S v1.6.0 and then PET-OMat-S v1.0.0, corrected to this case's 8 r²SCAN+rVV10 points, proposed the structures. From 6 unlike places it found 0 sites and traced 0 paths between sites. Exchange with the surface's atoms isn't covered. Every energy here is DFT's, but which sites a saddle joins, and the stability of each point in other directions, rest on that corrected potential.", "left_out": "The energies have no zero-point or thermal part, and no spin–orbit coupling. The cell is neutral, and the surface has no defects but those named."}, "known_errors": ["No measurement on a strained, capped, alloyed or partly covered metal was compared. Against 87 measured barriers on flat faces, mostly of metals, r²SCAN+rVV10's median error is 26% (0.08 eV), more often too high than too low, which misses our mark of 20%. Between cases that share an adatom or a substrate and differ by over 0.1 eV, it has the right order in 169 of 186 pairs, with a mean error of 47% of the mean difference. The measurements have errors too, and those of different laboratories sometimes differ severalfold. On the 67 that all three have, the median errors are 25% in r²SCAN+rVV10, 26% in PBEsol and 19% in RPBE.", "Against 26 measured adsorption energies of metal atoms, nearly all on metals, r²SCAN+rVV10's median error is 26% (0.53 eV; always guessing the measured median gives 15%), and it binds too strongly in 21. That misses our mark of 10%.", "A harder search from other starts, begun on another potential, was made for 24 random cases of this sort. It changed none of 31 barriers by over 0.03 eV, and 2 more had a value in only one of the searches. Rearranged structures are only met by chance, and it met one over 0.1 eV below the usual search's lowest in 1 of those cases. In one its lowest site was 1.6 eV (20%) higher.", "In 15 random cases on flat metals, two more layers with a finer k-mesh and more vacuum changed barriers by a mean of 0.01 eV (2% of their mean size) and at most 0.03 eV, and adsorption energies by a mean of 0.04 eV (1% or less of their mean size) and at most 0.14 eV. In 1 case the larger cell gave no barrier. In one more the two cells' lowest sites were unlike structures, 2.8 eV apart.", "In 11 random cases on flat metals, a wider cell changed barriers by a mean of 0.01 eV (3% of their mean size) and at most 0.07 eV, and adsorption energies by a mean of 0.04 eV (1% of their mean size) and at most 0.11 eV. In one more the two cells' lowest sites were unlike structures, 1.1 eV apart."], "meanings": "An adsorption energy is from the clean slab and the free atom, and is negative where the atom binds. A barrier for hopping is the highest saddle on the lowest route that was found from the adatom's lowest site to a copy of it, less that site's energy. A structure counts as rearranged, and not as a site, if an atom of the slab has left its place, or if the adatom lies over 2 Å below where it would touch the slab from above (by covalent radii).", "energies_eV": {"adsorption energy in the rearranged structure": {"r²SCAN+rVV10": -7.055, "PBEsol": -7.931, "RPBE": -6.479}}, "not_found": ["r²SCAN+rVV10 has no barrier for hopping in the easiest direction, as the starts that were followed sank or reacted on the learned potential. That is no proof that DFT has no site on the surface."], "agreement_between_methods": ["They agree on the sign of each energy that more than one of them gives."], "sites_and_saddles_in_r²SCAN+rVV10": {"rearranged structure": {"nearest_neighbours_A": "2 Mo at 2.52, 1 Cu at 2.60, 1 Mo at 2.71, 2 Cu at 2.79, 2 Cu at 2.80", "height_over_the_clean_slab's_outermost_atom_A": -0.01, "most_displaced_atom_of_the_slab": "Cu, by 2.87 Å, with its neighbours 2 Cu at 2.36, 1 Cu at 2.53, 1 W at 2.60 Å", "adatom's_Bader_charge_e": 0.15, "adatom's_Hirshfeld_moment_muB": 0.0, "change_in_the_work_function_eV": 0.02, "atoms_around_the_adatom_A": "W 0.00 0.00 0.00; Mo 0.60 1.46 -1.97; Mo -1.17 -1.05 -1.97; Cu 1.70 -1.20 1.56; Mo 1.55 -1.10 -1.93; Cu 2.78 0.29 0.09; Cu 0.65 -2.72 0.08; Cu -1.12 2.57 0.02; Cu -2.80 0.20 0.02; Cu 1.61 2.65 0.05; Cu -1.96 -2.40 0.05; Mo -2.11 1.49 -2.03; Cu 3.36 -2.38 0.06; Mo -0.28 0.19 -4.18; Mo 3.36 1.48 -2.03; Mo -0.28 -3.66 -2.03"}}, "clean_surface": {"work_function_eV": {"r²SCAN+rVV10": 4.4, "PBEsol": 4.45, "RPBE": 4.14}, "top_layer's_d_band_centre_from_the_Fermi_level_eV": {"r²SCAN+rVV10": {"Cu": -2.47}}}, "free_atom": {"moment_muB": {"r²SCAN+rVV10": 6.0, "PBEsol": 6.0, "RPBE": 6.0}, "note": "Each is that method's lowest state, while the real atom has 4 unpaired electrons (by ASE's table)."}, "run_times": ["r²SCAN+rVV10 relaxation of a bulk metal in the DFT code (1 atoms): 9 s on 8 vCPUs (AMD EPYC).", "r²SCAN+rVV10 relaxation of a clean slab (64 atoms): 375 s on 16 vCPUs (AMD EPYC).", "search for sites and paths on the learned potential PET-MAD-S v1.6.0 (65 atoms): 102 s on 8 vCPUs (AMD EPYC).", "r²SCAN+rVV10 single points that steer the search in the DFT code, 3 runs (65 atoms): 165 to 308 s each on 16 vCPUs (AMD EPYC, Intel Xeon, Intel Xeon 6975P-C).", "search for sites and paths on the learned potential PET-OMat-S v1.0.0, corrected to the DFT points so far, 3 runs (65 atoms): 26 to 69 s each on 8 vCPUs (AMD EPYC, Intel Xeon).", "r²SCAN+rVV10 points that settle a minimum, and its search for lower states, in the DFT code (65 atoms): 826 s on 16 vCPUs (Intel Xeon).", "r²SCAN+rVV10 single point of a clean slab, with the search for lower states, in the DFT code (64 atoms): 405 s on 16 vCPUs (AMD EPYC).", "r²SCAN+rVV10 states of a free atom in the DFT code (1 atoms): 31 s on 8 vCPUs (AMD EPYC).", "PBEsol relaxation of a bulk metal in the DFT code (1 atoms): 7 s on 8 vCPUs (AMD EPYC).", "PBEsol relaxation of a clean slab, 2 runs (64 atoms): 21 to 232 s each on 16 vCPUs (AMD EPYC).", "PBEsol single point of a clean slab, with the search for lower states, in the DFT code (64 atoms): 183 s on 16 vCPUs (AMD EPYC).", "PBEsol states of a free atom in the DFT code (1 atoms): 13 s on 8 vCPUs (AMD EPYC).", "PBEsol points that settle a minimum, and its search for lower states, in the DFT code (65 atoms): 462 s on 16 vCPUs (AMD EPYC).", "RPBE relaxation of a bulk metal in the DFT code (1 atoms): 7 s on 8 vCPUs (AMD EPYC).", "RPBE relaxation of a clean slab, 2 runs (64 atoms): 26 to 214 s each on 16 vCPUs (AMD EPYC).", "RPBE single point of a clean slab, with the search for lower states, in the DFT code (64 atoms): 200 s on 16 vCPUs (AMD EPYC).", "RPBE states of a free atom in the DFT code (1 atoms): 13 s on 8 vCPUs (AMD EPYC).", "RPBE points that settle a minimum, and its search for lower states, in the DFT code (65 atoms): 675 s on 16 vCPUs (AMD EPYC)."]}